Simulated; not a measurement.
{"formula": "CsH5P2O6", "space_group": "C2/c", "property": "orbital make-up of the electronic states", "method": {"name": "r²SCAN, with Löwdin's projections of the states", "program": "our DFT code", "known_error": "In our tests on 61 crystals, our DFT code and VASP agreed within 0.05 eV on a centre and 1 point on a share nine times in ten, but another choice of orbitals often changes a share by 10 to 60% of itself, and typically moves a centre by 0.1 eV, or by 0.3 for an early metal's d and 0.7 for a metal's p."}, "notes": ["Our DFT code projects the states on free atoms' orbitals, made orthogonal by Löwdin's method, and our own script averages over energy, so counts and shares are approximate.", "A shell's centre is the mean energy of the middle 80% of its filled states, over all its element's atoms, and its marks are the means around their 10% and 90% points. Its count includes its share of the bonds, so a formally empty shell has one too.", "What a shell has below the lowest energy that is counted, as in the 2s bands of N, O and F, is left out, so its count can be short.", "Energies are from the valence-band top, and states are counted down to −12 eV, or −17 for Cs 5p. A shell may have gaps between its marks, so its centre is a mean and needn't be a level. Weight in a distant band can pull a mark far out, and the centre too.", "The shares of the highest filled and the lowest empty state are means over any states that are degenerate with them. Those within 0.3 eV can differ, since a flatter band nearby can outweigh that state.", "The empty d shell of Cs isn't projected on, so the other atoms' shares take in part of that weight.", "These states are calculated without spin–orbit coupling, which would split Cs 5p.", "The remaining notes are on the crystal's structure and ground state.", "The gap in r²SCAN is typically 20 to 30% too narrow, by our tests."], "caution": "Some of these results are doubtful; see the notes after them.", "values": {"filled_shells": {"Cs 5p": {"electrons_per_atom": 6.0, "centre_eV": -5.28, "lower_mark_eV": -5.5, "upper_mark_eV": -4.2}, "H 1s": {"electrons_per_atom": 0.7, "centre_eV": -4.73, "lower_mark_eV": -8.8, "upper_mark_eV": -0.4}, "P 3p": {"electrons_per_atom": 1.5, "centre_eV": -4.87, "lower_mark_eV": -7.4, "upper_mark_eV": -2.5}, "O 2p": {"electrons_per_atom": 5.0, "centre_eV": -2.28, "lower_mark_eV": -6.8, "upper_mark_eV": -0.3}}, "shares_within_0.3_eV_of_the_valence_band_top_percent": {"O 2p": 92, "H 1s": 4, "P 3p": 1, "the rest": 3}, "shares_within_0.3_eV_of_the_conduction_band_bottom_percent": {"P 3p": 12, "H 1s": 10, "O 2p": 6, "the rest": 72}, "shares_of_the_highest_filled_state_percent": {"O 2p": 98, "P 3p": 1, "the rest": 2}, "shares_of_the_lowest_empty_state_percent": {"H 1s": 11, "P 3p": 9, "O 2p": 5, "the rest": 75}}, "structure": {"cell": {"a": 10.235, "b": 12.148, "c": 6.894, "beta": 119.06}, "sites": [["Cs", "4e", 0, 0.182, 0.25], ["H", "4e", 0, 0.9011, 0.25], ["H", "8f", 0.1396, 0.3449, 0.8696], ["H", "8f", 0.1879, 0.4325, 0.404], ["P", "8f", 0.2329, 0.4049, 0.0609], ["O", "8f", 0.1129, 0.0984, 0.9245], ["O", "8f", 0.1712, 0.4742, 0.518], ["O", "8f", 0.225, 0.3587, 0.2572]], "relaxed_in": "r²SCAN", "starting_structure": "a calculated one from the Materials Cloud three-dimensional crystals database, as copied in the data set Massive Atomic Diversity"}, "ground_state": {"method": "r²SCAN", "program": "our DFT code", "energy_above_hull_meV_per_atom": 19, "magnetic_order": "none"}, "notes_on_the_results": {"notes": ["The highest energy at which Cs 5p holds most of the states is −5.15 eV, with no empty range between that and the next filled states.", "The rest of the states lies in shells that aren't named, such as most elements' outer s, or in no orbital, as between the atoms. At the conduction-band bottom it is so large that the named shells are a poor description. Most metals' empty p shells aren't projected on, so their neighbours' counts and shares take in part of that weight."]}, "run_times": {"this_property": ["Our DFT code, r²SCAN single point with density of states (28 atoms, 4×4×4 k-mesh, 576-point k-mesh for the density of states): 47 s on 16 vCPUs (AMD EPYC)."]}}